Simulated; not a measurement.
{"formula": "Rb3Mn2SnCl9", "space_group": "P-3m1", "property": "Bader charges", "method": {"name": "r²SCAN+U+rVV10 (U = 1.7 eV on Mn), with Bader's analysis of the density", "program": "our DFT code", "known_error": "In our tests on over 100 crystals, our DFT code's and VASP's mean charges of an element differed by 0.01 e in the median, and by about 0.3 e at most, in perchlorates, where our DFT code's match a calculation with all the electrons."}, "notes": ["A Bader charge is not an oxidation state: in a salt it's usually smaller, and in an alloy it also counts how the atoms share the space.", "Our own script averages the atoms' charges, and gives any maximum of the density on a bond between two like atoms of a non-metal or metalloid to those atoms.", "The values leave out spin–orbit coupling.", "The remaining notes are on the crystal's structure and ground state.", "In our tests on five chlorides and bromides, the gap in r²SCAN with a U was up to 1.5 eV too narrow.", "r²SCAN+U+rVV10 can choose the wrong magnetic order, or give one to a crystal that really has none."], "values": {"mean_charges_e": {"Rb": 0.89, "Mn": 1.46, "Sn": 1.36, "Cl": -0.77}, "mean_basin_volumes_Å3": {"Rb": 29.8, "Mn": 11.0, "Sn": 20.2, "Cl": 31.9}}, "structure": {"cell": {"a": 7.307, "c": 9.049}, "sites": [["Rb", "1a", 0, 0, 0], ["Rb", "2d", "1/3", "2/3", 0.3254], ["Mn", "2d", "1/3", "2/3", 0.8454], ["Sn", "1b", 0, 0, 0.5], ["Cl", "3e", 0.5, 0, 0], ["Cl", "6i", 0.174, 0.826, 0.6817]], "relaxed_in": "r²SCAN+U+rVV10 (U = 1.7 eV on Mn)", "starting_structure": "a calculated one from the Alexandria database"}, "ground_state": {"method": "r²SCAN+U+rVV10", "program": "our DFT code", "energy_above_hull_meV_per_atom": 29, "magnetic_order": "antiferromagnetic"}, "run_times": {"this_property": ["Our DFT code, r²SCAN+U+rVV10 single point with Bader charges (15 atoms, 100 k-points, spin-polarised): 43 s on 16 vCPUs (Intel Xeon)."]}}